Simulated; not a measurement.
{"formula": "K4V2O5Se2", "space_group": "C2/m", "property": "effective masses", "method": {"name": "r²SCAN without spin–orbit coupling or phonons, as the bare bands' conductivity masses, averaged over each edge's carriers at 300 K", "program": "The DFT code and BoltzTraP2 26.3.1", "known_error": "We have no test on bands as narrow as its holes', whose masses depend strongly on the functional, and whose real carriers often hop as small polarons, while in our tests the electrons' masses of 12 semiconductors were 8% off HSE06's."}, "notes": ["A carrier's mass is the harmonic mean over directions.", "The distance to the next band is the least at one k-point, among the states within 0.1 eV of the edge.", "Values are capped at 50 mₑ. A heavier mass is only rough, and the interpolation's noise can make it far too light.", "Coordinates of k are in the reciprocal axes of the conventional cell.", "The remaining notes are on the crystal's structure and ground state.", "The gap in r²SCAN is typically 20 to 30% too narrow, by our tests."], "structure": {"cell": {"a": 12.492, "b": 6.171, "c": 7.712, "beta": 105.68}, "sites": [["K", "2a", 0, 0, 0], ["K", "2c", 0, 0, 0.5], ["K", "4i", 0.2848, 0, 0.3324], ["V", "4i", 0.3904, 0, 0.793], ["O", "2b", 0, 0.5, 0], ["O", "8j", 0.1001, 0.2781, 0.3244], ["Se", "4i", 0.2172, 0, 0.8428]], "relaxed_in": "r²SCAN", "starting_structure": "a calculated one, made by putting other elements into a structure from the Materials Project or the Crystallography Open Database and relaxing it with the learned potential PET-OMat"}, "values": {"electron_mass_mₑ": 2.3, "electron_masses_by_direction_mₑ": {"normal to the bc plane": 1.4, "along b": 2.4, "along c": 5.1}, "electron_density_of_states_mass_mₑ": 2.2, "effective_density_of_conduction_states_at_300_K_per_cm3": 8.3e+19, "conduction_bottom_at": "zone-boundary point k = (1, 0, 0)", "distance_to_the_next_conduction_band_eV": 0.69, "hole_mass_mₑ": 3.7, "hole_masses_by_direction_mₑ": {"along b": 1.8, "along a": 4.5, "normal to the ab plane": "over 50"}, "hole_density_of_states_mass_mₑ": 5.4, "effective_density_of_valence_states_at_300_K_per_cm3": 3.1e+20, "valence_top_at": "zone-boundary point k = (0, 0, 0.5)", "distance_to_the_next_valence_band_eV": 0.25}, "ground_state": {"method": "r²SCAN", "program": "dft", "energy_above_hull_meV_per_atom": 12, "magnetic_order": "none"}, "notes_on_the_results": {"notes": ["Holes, whose edge lies at the zone-boundary point k = (0, 0, 0.5): 1.75 mₑ along b, 4.54 along a and 68 normal to the ab plane, with a harmonic mean of 3.72. Their density-of-states mass, with all bands and valleys, is 5.38 mₑ. At the edge's own wavevector, the next band lies 0.60 eV lower. Among the states within 0.1 eV of the edge, that vertical distance falls to about 0.25 eV."]}, "run_times": {"this_property": ["r²SCAN single point with band energies, 4 runs (13 atoms, 36 k-points): from 7 s (bands at 72 k-points) to 22 s (bands at 320 k-points) on 16 vCPUs (Intel Xeon), summing to 61 s.", "BoltzTraP2, band interpolation and Boltzmann transport (13 atoms, 3 bands, 327 irreducible k-points): 3 s on 4 vCPUs (AMD EPYC).", "Together these used 16 vCPU-minutes."]}}